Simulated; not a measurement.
{"formula": "Sc4Co2Rh", "space_group": "R-3m", "property": "magnetic moments under pressure", "method": {"name": "r²SCAN, from cells of slightly less and more volume with the shape and atoms relaxed, at 0 K", "program": "dft", "known_error": "In our tests of r²SCAN on three strongly magnetic metals, the net moment's fall with pressure was within 12% of the measured one in two of them, but three times too small in YFe₂, and in 29 crystals whose d ln m/d ln V was 1 or more, another meta-GGA found no magnetic order in half, and typically differed by a factor of two in the rest."}, "notes": ["The remaining notes are on the crystal's structure and ground state.", "r²SCAN puts the magnetic metals Cr, Fe and Co too low in energy beside many of their compounds, so one that has been made can seem unstable, most of all where that element is among its competing phases."], "caution": "The crystal's structure or ground state is in some doubt; see the notes after the results.", "values": {"log_moment_slope_with_log_volume": 4.15, "hydrostatic_bulk_modulus_GPa": 85.1}, "structure": {"cell": {"a": 4.44, "c": 21.595}, "sites": [["Sc", "6c", 0, 0, 0.1274], ["Sc", "6c", 0, 0, 0.3789], ["Co", "6c", 0, 0, 0.2531], ["Rh", "3a", 0, 0, 0]], "relaxed_in": "r²SCAN", "starting_structure": "a calculated one from the Alexandria database"}, "ground_state": {"method": "r²SCAN", "program": "dft", "energy_above_hull_meV_per_atom": 110, "magnetic_order": "antiferromagnetic"}, "notes_on_the_results": {"notes": ["With 2% less and more volume (steps of 0.02 in ln V), and the shape and atoms relaxed, in the same magnetic order, the pressure changes by +1.77 and −1.63 GPa, which is a bulk modulus of 85.1 GPa. Each 1% of volume changes a by 0.31% and c by 0.37%.", "The integral of the spin density's size, which is 0.55 μB per atom, changes by −8.87% when squeezed and by +7.72% when stretched, so d ln m/d ln V is 4.15.", "The remaining notes are on the crystal's structure and ground state.", "Only some starts reach its moments, and DFT often gives such a metal moments that the real one lacks, so this one's may not be real.", "In its magnetic order, a distortion strains the crystal by up to 0.5%, which is averaged out in the structure that is given."]}, "run_times": {"this_property": ["r²SCAN relaxation in a fixed cell, 9 runs (14 atoms, 378 k-points, spin-polarised): from 55 s (3 steps) to 2.5 min (4 steps) on 16 vCPUs (Intel Xeon), summing to 13 min."]}}